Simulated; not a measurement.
{"formula": "CaLa2CBi", "space_group": "P4/mmm", "property": "Bader charges", "method": {"name": "r²SCAN+rVV10, with Bader's analysis of the density", "program": "our DFT code", "known_error": "In our tests on over 100 crystals, our DFT code's and VASP's mean charges of an element differed by 0.01 e in the median, and by about 0.3 e at most, in perchlorates, where our DFT code's match a calculation with all the electrons."}, "notes": ["A Bader charge is not an oxidation state: in a salt it's usually smaller, and in an alloy it also counts how the atoms share the space.", "Our own script averages the atoms' charges, and gives any maximum of the density on a bond between two like atoms of a non-metal or metalloid to those atoms.", "Electrons between the atoms, as in an electride, count as an atom's unless the density has a maximum there.", "The values leave out spin–orbit coupling."], "values": {"mean_charges_e": {"Ca": 1.32, "La": 1.35, "C": -2.11, "Bi": -1.92}, "mean_basin_volumes_Å3": {"Ca": 15.1, "La": 25.1, "C": 20.1, "Bi": 50.8}}, "structure": {"cell": {"a": 5.207, "c": 5.024}, "sites": [["Ca", "1a", 0, 0, 0], ["La", "2e", 0, 0.5, 0.5], ["C", "1b", 0, 0, 0.5], ["Bi", "1c", 0.5, 0.5, 0]], "relaxed_in": "r²SCAN+rVV10", "starting_structure": "a calculated one from the Alexandria database"}, "ground_state": {"method": "r²SCAN+rVV10", "program": "our DFT code", "energy_above_hull_meV_per_atom": 30, "magnetic_order": "none"}, "run_times": {"this_property": ["Our DFT code, r²SCAN+rVV10 single point with Bader charges (5 atoms, 640 k-points): 16 s on 4 vCPUs (AMD EPYC)."]}}